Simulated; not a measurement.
{"formula": "LaYAs2", "space_group": "R-3m", "property": "orbital make-up of the electronic states", "method": {"name": "r²SCAN+rVV10, with Löwdin's projections of the states", "program": "our DFT code", "known_error": "In our tests on 61 crystals, our DFT code and VASP agreed within 0.05 eV on a centre and 1 point on a share nine times in ten, but another choice of orbitals often changes a share by 10 to 60% of itself, and typically moves a centre by 0.1 eV, or by 0.3 for an early metal's d and 0.7 for a metal's p."}, "notes": ["Our DFT code projects the states on free atoms' orbitals, made orthogonal by Löwdin's method, and our own script averages over energy, so counts and shares are approximate.", "A shell's centre is the mean energy of the middle 80% of its filled states, over all its element's atoms, and its marks are the means around their 10% and 90% points. Its count includes its share of the bonds, so a formally empty shell has one too.", "Energies are from the Fermi level, and states are counted down to −12 eV, or −17 for La 5d, Y 4d, As 4s and As 4p. A shell may have gaps between its marks, so its centre is a mean and needn't be a level. Weight in a distant band can pull a mark far out, and the centre too.", "Densities of states are of both spins, and are converged to about 5%, except beside narrow peaks and in dips. Those at the Fermi level are averaged over about 0.1 eV, so beside a steep edge they take in its tail.", "The rest of the states lies in shells that aren't named, such as most elements' outer s, or in no orbital, as between the atoms. Most metals' empty p shells aren't projected on, so their neighbours' counts and shares take in part of that weight.", "The d shells of La and Y are wide enough to take in part of the neighbours' states, so their weight in the filled states and at the Fermi level can be too high.", "The f shell of La is empty in the free atom, so its count is mixed in from other states, and its weight in the filled states and at the Fermi level depends much on the projection."], "values": {"filled_shells": {"La 5d": {"electrons_per_atom": 2.0, "centre_eV": null, "lower_mark_eV": null, "upper_mark_eV": -1.1}, "La 4f": {"electrons_per_atom": 0.2, "centre_eV": -1.37, "lower_mark_eV": -4.5, "upper_mark_eV": -0.5}, "Y 4d": {"electrons_per_atom": 1.9, "centre_eV": null, "lower_mark_eV": null, "upper_mark_eV": -1.1}, "As 4s": {"electrons_per_atom": 1.5, "centre_eV": -9.9, "lower_mark_eV": -10.3, "upper_mark_eV": -9.5}, "As 4p": {"electrons_per_atom": 4.0, "centre_eV": -1.9, "lower_mark_eV": -3.2, "upper_mark_eV": -0.9}}, "states_at_the_fermi_level_per_eV_per_atom": 0.061, "mean_states_per_eV_per_atom_in_ranges_from_the_fermi_level": {"−1.5 to 0 eV": 0.62, "−0.3 to 0 eV": 0.068, "0 to 0.3 eV": 0.057, "0 to 1.5 eV": 0.19}, "shares_at_the_fermi_level_percent": {"As 4p": 47, "La 5d": 24, "Y 4d": 20, "La 4f": 7, "the rest": 2}, "states_at_the_fermi_level_per_eV_per_atom_of_its_element": {"La 5d": 0.059, "La 4f": 0.017, "Y 4d": 0.049, "As 4s": 0.0, "As 4p": 0.057}}, "structure": {"cell": {"a": 4.238, "c": 20.741}, "sites": [["La", "3a", 0, 0, 0], ["Y", "3b", 0, 0, 0.5], ["As", "6c", 0, 0, 0.2456]], "relaxed_in": "r²SCAN+rVV10", "starting_structure": "a calculated one from the Alexandria database"}, "ground_state": {"method": "r²SCAN+rVV10", "program": "our DFT code", "energy_above_hull_meV_per_atom": 12, "magnetic_order": "none"}, "notes_on_the_results": {"notes": ["Part of La 5d lies far down, among the s bands, which pull its lower mark down to −8.9 eV, and can pull its centre too, which comes out at −2.56 eV, so neither is given as a value.", "Part of Y 4d lies far down, among the s bands, which pull its lower mark down to −8.8 eV, and can pull its centre too, which comes out at −2.45 eV, so neither is given as a value.", "Within 1.5 eV of the Fermi level the density of states, per eV and atom and averaged over about 0.1 eV, is highest (1.60) at the lower end of that range. Within 1.5 eV of the Fermi level it is lowest (0.048) at +0.05 eV."]}, "run_times": {"this_property": ["Our DFT code, r²SCAN+rVV10 single point with density of states (4 atoms, 10×10×10 k-mesh, 18×18×18 k-mesh for the density of states): 15 s on 16 vCPUs (AMD EPYC)."]}}